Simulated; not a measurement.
{"formula": "Ta2VC2", "space_group": "C2/m", "property": "Bader charges", "method": {"name": "r²SCAN, with Bader's analysis of the density", "program": "our DFT code", "known_error": "In our tests on over 100 crystals, our DFT code's and VASP's mean charges of an element differed by 0.01 e in the median, and by about 0.3 e at most, in perchlorates, where our DFT code's match a calculation with all the electrons."}, "notes": ["Sites are numbered by element in the order of the structure's list, and are given only where an element's atoms differ by 0.05 e or more.", "A Bader charge is not an oxidation state: in a salt it's usually smaller, and in an alloy it also counts how the atoms share the space.", "Our own script averages the atoms' charges, and gives any maximum of the density on a bond between two like atoms of a non-metal or metalloid to those atoms.", "Electrons between the atoms, as in an electride, count as an atom's unless the density has a maximum there.", "The values leave out spin–orbit coupling."], "values": {"mean_charges_e": {"Ta": 1.52, "V": 0.96, "C": -2.0}, "charges_of_unlike_sites_e": {"Ta1": 1.34, "Ta2": 1.7}, "mean_basin_volumes_Å3": {"Ta": 13.3, "V": 11.2, "C": 11.2}}, "structure": {"cell": {"a": 9.738, "b": 4.483, "c": 6.009, "beta": 113.35}, "sites": [["Ta", "4i", 0.0163, 0, 0.2637], ["Ta", "4i", 0.3275, 0, 0.9049], ["V", "4i", 0.3515, 0, 0.4006], ["C", "4i", 0.1681, 0, 0.0869], ["C", "4i", 0.4966, 0, 0.7443]], "relaxed_in": "r²SCAN", "starting_structure": "a calculated one from the Alexandria database"}, "ground_state": {"method": "r²SCAN", "program": "our DFT code", "energy_above_hull_meV_per_atom": 43, "magnetic_order": "none"}, "run_times": {"this_property": ["Our DFT code, r²SCAN single point with Bader charges (10 atoms, 784 k-points): 14 s on 16 vCPUs (AMD EPYC)."]}}